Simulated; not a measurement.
{"fragment": "O", "formula": "O", "face": "Rh(211)", "about": "Part of a network of reactions for the thermal atomic layer deposition of Rh on itself. The slab was cut from the crystal at rev-vdW-DF2's lattice (a = 3.811 Å), and is 8.4 Å thick, with its lowest 50% of atoms held. It has (111) terraces three atoms wide, between (100) steps. In rev-vdW-DF2's tests of this slab with Cl, CO and an adatom, a finer k-mesh than the energies' moved an energy of adsorption by up to 0.02 eV (1.3%), a wider cell (where the site was the same) by 0.006 eV (0.4%), and more held layers by 0.03 eV (1.7%), where the percentages are of those energies' mean size. The clean slab has no moment in rev-vdW-DF2, but r²SCAN+rVV10 has a magnetic state that is 2 meV an atom lower, which isn't used.", "method": "Plane-wave PAW DFT. rev-vdW-DF2 made the structures and vibrations, from starts that learned potentials proposed, and r²SCAN+rVV10, optB88-vdW and RPBE are single points on those structures. optB88-vdW is close kin to rev-vdW-DF2, so their agreement shows little, and RPBE has no dispersion, so it binds large fragments too weakly. A star marks what is adsorbed. Each fragment is alone in its cell on a clean face, where a film that grows is crowded and rough. Energies are electronic, with no zero-point energy unless they say so. The slab is Rh72, with its lowest 36 atoms held, in a cell of 1.07 nm² by 22.5 Å, with a dipole correction. Its k-mesh is 2×2 shifted for structures and 3×3 for energies, which are extrapolated from a Gaussian smearing of 0.2 eV. Each energy had a search for lower electronic states. rev-vdW-DF2's also tested for a magnet, and the other methods have spin only where it found one. Free molecules and solids were relaxed in rev-vdW-DF2 too, in cells and meshes of their own, and each method has one cutoff for them and the slab. Atoms count as bonded within 1.22 times the sum of their covalent radii plus 0.1 Å, and hollows of different stacking aren't told apart. Wavenumbers are with the slab held still, so by the reduced mass the stretch of a bond to one of its atoms is too low, by up to about half where that atom is much the lighter.", "search": "The learned potential PET-MAD relaxed 32 starts, which were made by docking it at random sites. Another learned potential relaxed 48 more starts. DFT relaxed 3 of the proposed structures.", "known_errors": ["Against 9 binding energies of H, O and small molecules on Ru, Rh and Ir, derived from measurements, the mean absolute error was 0.33 eV (29% of the mean size) in rev-vdW-DF2, 0.49 (43%) in r²SCAN+rVV10, 0.33 (29%) in optB88-vdW and 0.29 (25%) in RPBE. In rev-vdW-DF2, all of them were too strong. RPBE's error is mostly that of NH₃ and two alkanes, which it binds too weakly or not at all. In rev-vdW-DF2, 7 differences between them of over 0.2 eV (0.61 on average) were 25% off, and 100% had the right sign. So rev-vdW-DF2 missed our pass mark (0.2 eV and 25%, with differences under 50% off and 85% right in sign). Trends between faces are barely tested. No measured case had a halogen, a precursor or a large ligand, or was on Mo or a compound.", "A random 75 early fragments were searched again, about three times as hard and from another seed. In rev-vdW-DF2 that found a state over 0.1 eV lower (3% of a mean formation energy) in 6 of them, by at most 0.8 eV. The larger ones among them had had about 50 to 65 starts on PET-MAD, where later ones have 112."], "formation_energy_eV": {"reaction": "H2O(g) → O* + H2(g)", "rev-vdW-DF2": 0.09, "r²SCAN+rVV10": 0.11, "optB88-vdW": 0.03, "RPBE": 0.37, "range": "0.34 eV, 227% of their mean size (0.08 eV without RPBE)", "signs": "too near zero to tell"}, "in_rev-vdW-DF2": {"bonded": "O to 2 Rh", "bonds_to_the_slab_Å": {"O1–Rh(s)": [1.88, 1.88]}, "bader_charge_e": -0.71, "work_function_eV": {"clean": 5.15, "with_it": 5.43}, "d_band_centre_of_the_bonded_atoms_when_clean_eV": -1.59, "largest_move_of_a_slab_atom_Å": 0.12, "wavenumbers_cm-1": "124 445 538", "poses_and_their_eV_above_it_on_the_structures_mesh": [["O to 2 Rh", 0.0], ["O to 3 Rh", 0.05], ["O to 3 Rh", 0.39]], "structure_Å": "O1 0.00 0.00 1.35; Rh(s) -1.23 0.69 0.10; Rh(s) 0.92 -1.07 0.10"}, "run_times": ["a search for a fragment's poses with the learned potential PET-MAD (73 atoms): 37 s on 16 vCPUs (AMD EPYC).", "relaxations with a learned potential, and not DFT (73 atoms): 4 s on one shared H100.", "rev-vdW-DF2 relaxation of a slab, 4 runs (72 to 73 atoms): 34 to 43 s each on 16 vCPUs (AMD EPYC).", "rev-vdW-DF2 single point on a slab, with a search for lower electronic states, 4 runs (72 to 73 atoms): 15 to 287 s each on 16 vCPUs (AMD EPYC).", "r²SCAN+rVV10 single point on a slab, with a search for lower electronic states, 2 runs (72 to 73 atoms): 128 to 139 s each on 16 vCPUs (AMD EPYC).", "optB88-vdW single point on a slab, with a search for lower electronic states, 2 runs (72 to 73 atoms): 33 to 44 s each on 16 vCPUs (AMD EPYC).", "RPBE single point on a slab, with a search for lower electronic states, 2 runs (72 to 73 atoms): 31 to 38 s each on 16 vCPUs (AMD EPYC).", "rev-vdW-DF2 force constants of an adsorbate by finite differences in the DFT code (73 atoms): 62 s on 16 vCPUs (AMD EPYC)."]}